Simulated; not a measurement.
{"formula": "Mg2Zn3Ga2", "space_group": "C2/m", "property": "Bader charges", "method": {"name": "r²SCAN, with Bader's analysis of the density", "program": "our DFT code", "known_error": "In our tests on over 100 crystals, our DFT code's and VASP's mean charges of an element differed by 0.01 e in the median, and by about 0.3 e at most, in perchlorates, where our DFT code's match a calculation with all the electrons."}, "notes": ["Sites are numbered by element in the order of the structure's list, and are given only where an element's atoms differ by 0.05 e or more.", "A Bader charge is not an oxidation state: in a salt it's usually smaller, and in an alloy it also counts how the atoms share the space.", "Our own script averages the atoms' charges, and gives any maximum of the density on a bond between two like atoms of a non-metal or metalloid to those atoms.", "Electrons between the atoms, as in an electride, count as an atom's unless the density has a maximum there."], "values": {"mean_charges_e": {"Mg": 1.56, "Zn": -0.29, "Ga": -1.12}, "charges_of_unlike_sites_e": {"Zn1": -0.46, "Zn2": -0.21}, "mean_basin_volumes_Å3": {"Mg": 6.9, "Zn": 18.8, "Ga": 25.9}}, "structure": {"cell": {"a": 9.36, "b": 4.114, "c": 6.461, "beta": 100.99}, "sites": [["Mg", "4i", 0.3869, 0, 0.6679], ["Zn", "2a", 0, 0, 0], ["Zn", "4i", 0.2994, 0, 0.1161], ["Ga", "4i", 0.0994, 0, 0.6663]], "relaxed_in": "r²SCAN", "starting_structure": "a calculated one from the Alexandria database"}, "ground_state": {"method": "r²SCAN", "program": "our DFT code", "energy_above_hull_meV_per_atom": 84, "magnetic_order": "none"}, "run_times": {"this_property": ["Our DFT code, r²SCAN single point with Bader charges (7 atoms, 768 k-points): 14 s on 16 vCPUs (AMD EPYC)."]}}